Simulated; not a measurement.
{"formula": "NaFeCr2O8", "space_group": "C2/m", "property": "band gap", "method": {"name": "HSE06, without phonons or spin–orbit coupling", "program": "dft", "known_error": "In our tests on 44 magnetic insulators of 3d metals, HSE06 missed the measured gap, mostly an edge of absorption, by 0.7 eV on average, and was usually too wide."}, "notes": ["Whether the gap is direct is judged in the zone of the magnetic cell, which is twice as large as the crystal's primitive cell and folds its bands.", "Excitations within a partly filled d shell can absorb light far below this gap.", "The remaining notes are on the crystal's structure and ground state.", "r²SCAN+U can choose the wrong magnetic order, or give one to a crystal that really has none."], "values": {"band_gap_eV": 3.1, "gap_type": "direct", "least_direct_gap_eV": 3.1, "sizes_of_the_largest_moments_within_atomic_spheres_μB": {"Fe": 4.04}}, "structure": {"cell": {"a": 8.524, "b": 5.512, "c": 6.829, "beta": 90.19}, "sites": [["Na", "2a", 0, 0, 0], ["Fe", "2c", 0, 0, 0.5], ["Cr", "4i", 0.3609, 0, 0.729], ["O", "4i", 0.2296, 0, 0.5538], ["O", "4i", 0.2781, 0, 0.9368], ["O", "8j", 0.0286, 0.2501, 0.2907]], "relaxed_in": "r²SCAN+U (U = 2.5 eV on Fe and 1 eV on Cr)", "starting_structure": "a calculated one from the Materials Project"}, "ground_state": {"method": "r²SCAN+U", "program": "dft", "energy_above_hull_meV_per_atom": 0, "band_gap_eV": 2.18, "magnetic_order": "antiferromagnetic"}, "run_times": {"this_property": ["HSE06 single point with band energies (24 atoms, 24 k-points, bands at 5 k-points, spin-polarised): 23 s on 16 vCPUs (AMD EPYC)."]}}